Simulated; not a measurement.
{"formula": "Ac2FePuO8", "space_group": "P-1", "property": "magnetic ground state among collinear orders", "method": {"name": "r²SCAN+U (U = 2.5 eV on Fe)", "program": "dft", "known_error": "On oxides and halides with a U in our tests, it told rightly whether a magnet has a net moment or is an antiferromagnet in 158 of 184, missed measured ordered moments by 0.3 μB on average, and gave an order to 10 of 11 that really have none."}, "notes": ["The moments are spins alone, and a site's is that within a sphere whose radius is about 0.4 of its atom's shortest bond.", "A label such as O1 counts that element's sites, in the structure's order.", "The values with spin–orbit coupling rest on a further run, with no atom moved and the spins started along c. All the others leave it out. A small change in an actinide's spin doesn't show that the coupling matters little.", "A partly filled 5f shell has several states in r²SCAN, and a calculation can end in one that is up to 0.1 eV per atom above the lowest, with another gap and another ranking of the magnetic orders.", "The moments on plutonium are the spins alone, without the orbital moment, which opposes the spin and is usually as large or larger. The real moments on plutonium, and their order, may be quite different, or they may vanish.", "r²SCAN puts the filled 5f levels of plutonium too high and the empty ones too low, so the real gap may be much wider than r²SCAN's, as it was by 1.5 to 2 eV in our tests of three dioxides.", "With spin–orbit coupling a gap in r²SCAN+U is usually too narrow, so it needn't be nearer the real one than the gap without."], "caution": "Some of these results are doubtful; see the notes after them.", "structure": {"cell": {"a": 4.62, "b": 5.329, "c": 7.727, "alpha": 78.58, "beta": 83.61, "gamma": 79.76}, "sites": [["Fe", "1a", 0, 0, 0], ["Ac", "2i", 0.4432, 0.4185, 0.7724], ["Pu", "1b", 0, 0, 0.5], ["O", "2i", 0.0107, 0.16, 0.7588], ["O", "2i", 0.1118, 0.286, 0.3442], ["O", "2i", 0.3125, 0.7553, 0.9549], ["O", "2i", 0.3843, 0.7881, 0.4976]], "relaxed_in": "r²SCAN+U (U = 2.5 eV on Fe)", "starting_structure": "a calculated one from the Alexandria database"}, "values": {"magnetic_order": "ferromagnetic", "kind_of_order_is_decided_in_this_method": false, "net_moment_μB_per_formula_unit": 4.0, "magnetisation_T": 0.25, "site_moments_μB": {"Fe": 2.57, "Pu": 1.03, "O1": -0.04, "O2": -0.06, "O4": -0.05}, "with_spin_orbit": {"sizes_of_spin_moments_μB": {"Fe": 2.56, "Pu": 0.94}, "net_spin_moment_μB_per_formula_unit": 3.93}, "without_it_on_the_same_k_points": {"sizes_of_spin_moments_μB": {"Fe": 2.57, "Pu": 1.03}, "net_spin_moment_μB_per_formula_unit": 4.0}, "list_of_orders": [{"order": "parallel spins", "energy_meV_per_magnetic_atom": 0}, {"order": "spins opposed in none of the Fe–Pu pairs at 3.86 Å, none of the Fe–Fe pairs at 4.62 Å and all at 5.33 Å", "energy_meV_per_magnetic_atom": 0.4}, {"order": "spins opposed in none of the Fe–Pu pairs at 3.86 Å, half of the Fe–Fe pairs at 4.62 Å and all at 5.33 Å", "energy_meV_per_magnetic_atom": 0.6}, {"order": "spins opposed in all of the Fe–Pu pairs at 3.86 Å, none of the Fe–Fe pairs at 4.62 Å and all at 5.33 Å", "energy_meV_per_magnetic_atom": 2.6}, {"order": "Fe opposed to Pu (spins opposed in all of the Fe–Pu pairs at 3.86 Å, none of the Fe–Fe pairs at 4.62 Å and none at 5.33 Å)", "energy_meV_per_magnetic_atom": 3.1}]}, "ground_state": {"method": "r²SCAN+U", "program": "dft", "energy_above_hull_meV_per_atom": 132}, "notes_on_the_results": {"notes": ["By their coarse meshes of k-points, the list's energies can be several meV off.", "The magnetic order is undecided, since the lowest states are too close to rank with confidence. One of them has opposed spins and no net moment, and the values are for another.", "This is the lowest state found from 19 collinear starts. The list's distances and energies, per Fe or Pu atom, are from rougher runs with fewer k-points, on the structure relaxed from parallel spins. With the full k-points, and relaxed only where that promised a gain, the best other state lies 0.4 meV per Fe or Pu atom higher. The gap depends on the order: in r²SCAN+U and on the same k-points, another state, with opposed spins and no net moment, has a gap that is 0.10 eV wider. The list leaves out further states, from +0.8 up.", "The electrons with a U may settle in several states, and this is the lowest that a search found in this cell."]}}